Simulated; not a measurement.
{"formula": "(H3O)BePO4", "space_group": "Pna2_1", "property": "spin–orbit splittings at the band edges", "method": {"name": "r²SCAN with spin–orbit coupling", "program": "dft", "known_error": "In our tests on 11 semiconductors with no atom heavier than tellurium, r²SCAN's split-off energies were typically 5% under the measured ones (in Carrier and Wei, arXiv:cond-mat/0403409), while its gaps are usually too narrow, and its spin splittings have had only one test against measurement (Sakano et al., arXiv:1205.3005)."}, "notes": ["The bands, and so the gap, were made self-consistent with spin–orbit coupling, with no atom moved.", "The remaining notes are on the crystal's structure and ground state.", "The gap in r²SCAN is typically 20 to 30% too narrow, by our tests."], "structure": {"cell": {"a": 8.228, "b": 8.583, "c": 4.915}, "sites": [["Be", "4a", 0.1719, 0.108, 0], ["H", "4a", 0.0479, 0.307, 0.3387], ["H", "4a", 0.0902, 0.6388, 0.0808], ["H", "4a", 0.1159, 0.3922, 0.6167], ["P", "4a", 0.1983, 0.9335, 0.5091], ["O", "4a", 0.0186, 0.9089, 0.5183], ["O", "4a", 0.0226, 0.3213, 0.5331], ["O", "4a", 0.208, 0.2863, 0.0892], ["O", "4a", 0.2431, 0.4835, 0.7201], ["O", "4a", 0.2477, 0.5657, 0.2049]], "relaxed_in": "r²SCAN", "starting_structure": "a calculated one from the Open Quantum Materials Database"}, "values": {"r²SCAN_gap_without_the_coupling_eV": 6.27, "r²SCAN_gap_with_the_coupling_eV": 6.27, "valence_top_at": "Γ", "conduction_bottom_at": "Γ", "valence_spin_splitting_meV": 0, "valence_spin_splitting_coefficient_α_eV_Å": "under 0.05", "conduction_spin_splitting_meV": 0, "conduction_spin_splitting_coefficient_α_eV_Å": "under 0.05"}, "ground_state": {"method": "r²SCAN", "program": "dft", "energy_above_hull_meV_per_atom": 12, "magnetic_order": "none"}, "notes_on_the_results": {"notes": ["Without the coupling, neither edge is a threefold level that lies clear of the other bands, so no split-off energy is given.", "Spins at the valence edge: the band's two branches lie within 1 meV of each other. Near Γ they have no splitting that is linear in k, or one with a coefficient under 0.05 eV Å. The fit gives about 0.010, which is too small to be resolved here.", "Spins at the conduction edge: the band's two branches lie within 1 meV of each other. Near Γ they have no splitting that is linear in k, or one with a coefficient under 0.05 eV Å."]}, "run_times": {"this_property": ["r²SCAN+SOC single point with band energies (40 atoms, 24 k-points, with a search for the band edges over many further k-points): 54 s on 16 vCPUs (AMD EPYC)."]}}